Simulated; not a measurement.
{"formula": "Sc8Ni2Au", "space_group": "C2/m", "property": "Mössbauer parameters", "of": {"nucleus": "197Au"}, "method": {"name": "r²SCAN", "program": "dft", "known_error": "Those of linear gold(I) were 11 to 38% too small, and those of square-planar gold(III) up to 1.9 mm/s off, most of all where the measured one is near zero. These runs use the DFT code's usual PAW data, as the ground state did."}, "notes": ["The hyperfine field rests on the calculated magnetic order, leaves out its orbital and dipolar parts, which can be as large, and isn't given as a value. It has hardly been tested at this nucleus, and may be several times off.", "Spin–orbit coupling is left out, which can move the gradients at and beside Au. In our tests it moved some heavy elements' by next to nothing, and Bi's in Bi₂Se₃ by over half.", "The gradients are those of the magnetic state, whose order, uneven filling of the orbitals or slight distortion can give a site a gradient or an asymmetry that the structure's symmetry forbids.", "The line was fitted to shifts from −1.47 to +2.45 mm/s, so one outside that range may be further off.", "The remaining notes are on the crystal's structure and ground state.", "r²SCAN can give a metal moments that are too large, or that the real one lacks, and can choose the wrong order."], "structure": {"cell": {"a": 16.517, "b": 3.362, "c": 8.415, "beta": 101.8}, "sites": [["Sc", "4i", 0.1581, 0, 0.5026], ["Sc", "4i", 0.1818, 0, 0.8811], ["Sc", "4i", 0.3705, 0, 0.8352], ["Sc", "4i", 0.4697, 0, 0.3011], ["Ni", "4i", 0.2534, 0, 0.2791], ["Au", "2a", 0, 0, 0]], "relaxed_in": "r²SCAN", "starting_structure": "a calculated one from the Alexandria database"}, "values": {"sites": {"Au": {"isomer_shift_mm_per_s": null, "quadrupole_splitting_mm_per_s": -2.53, "Vzz_1e21_V_per_m2": -22.6, "asymmetry": 0.59, "Vzz_axis": "at 89° to its shortest bond (to Sc)", "contact_hyperfine_field_T": null}}}, "ground_state": {"method": "r²SCAN", "program": "dft", "energy_above_hull_meV_per_atom": 97, "magnetic_order": "antiferromagnetic"}, "notes_on_the_results": {"notes": ["The parameters are for atoms at rest. Velocities are for the γ ray of 77.3 keV. The splitting has the sign of eQVzz, for the ground level's tabulated quadrupole moment Q of +547 mb (Stone, IAEA, INDC(NDS)-0833, 2021).", "At Au the isomer shift comes out as +5.69 mm/s.", "At Au the calculation gives a contact hyperfine field of zero.", "By Löwdin's projections in the DFT code, Au's d orbitals hold 9.58 electrons, and dxy + dx²−y² − (dxz + dyz)/2 − dz² is 0.00, with z along the axis of Vzz. These counts move charge from anions to cations, so they compare only between sites with like neighbours, and to about 0.03 electron. A positive imbalance makes Vzz more positive, but uneven p orbitals, which aren't counted, often outweigh it.", "The isomer shift is against a source in Pt, from the density at the nucleus by a straight line that is fitted to the measured shifts of 12 sites. It misses those by nearly a fifth of their range, so the shift isn't given as a value."]}, "run_times": {"this_property": ["r²SCAN single point with electric field gradients (11 atoms, 960 k-points, spin-polarised): 10 min on 16 vCPUs (Intel Xeon).", "r²SCAN single point with electric field gradients on a coarser k-mesh as a check (11 atoms, 450 k-points, spin-polarised): 4.1 min on 16 vCPUs (Intel Xeon).", "r²SCAN single point (11 atoms, 450 k-points, spin-polarised): 2.4 min on 16 vCPUs (AMD EPYC).", "Together these used 4.5 vCPU-hours."]}}